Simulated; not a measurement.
{"formula": "Sr2Co2O5", "space_group": "P1", "property": "refractive index and optical absorption", "method": {"name": "r²SCAN+U by independent particles, moved to HSE06's gap, without excitons, local fields, phonons or spin–orbit coupling", "program": "dft", "known_error": "We have no test on magnets, and in our tests on 54 other crystals with direct gaps over 1.2 eV, it missed the refractive index measured below the gap by 3% on average."}, "notes": ["HSE06 can hold up moments and open a false gap in a compound that is really a metal, as many with one d electron or a mixed valence are.", "The onsets share the error of HSE06's gap. In our tests on 44 magnetic insulators of 3d metals, HSE06 missed the measured gap, mostly an edge of absorption, by 0.7 eV on average, and was usually too wide.", "Coordinates of k are in the reciprocal axes of the conventional cell.", "The remaining notes are on the crystal's structure and ground state.", "In our tests on oxides, the gap in r²SCAN with a U missed measured ones by 0.5 eV on average, and was about as often too wide as too narrow.", "r²SCAN+U can choose the wrong magnetic order, or give one to a crystal that really has none."], "caution": "Some of these results are doubtful; see the notes after them.", "values": {"refractive_index_at_long_wavelengths": 2.31, "electronic_permittivity": 5.33, "refractive_index_at_589_nm": 2.88, "refractive_index_at_589_nm_by_polarisation": {"nearly perpendicular to the ab plane": 2.42, "at 23° from a": 3.01, "at 25° from b": 3.17}, "birefringence_at_long_wavelengths": 0.211, "birefringence_at_589_nm": 0.746, "abbe_number": null, "onset_of_direct_absorption_at_1_per_μm_eV": 2.11, "onset_above_band_gap_eV": 0.43, "onset_of_direct_absorption_at_10_per_μm_eV": 2.3, "direct_absorption_at_589_nm_per_μm": 0.87, "efficiency_of_an_ideal_solar_cell_0.5_μm_thick_by_direct_absorption_percent": 15.5}, "structure": {"cell": {"a": 5.385, "b": 5.498, "c": 8.835, "alpha": 107.34, "beta": 107.31, "gamma": 91.47}, "sites": [["Sr", "1a", 0, 0, 0], ["Sr", "1a", 0.2212, 0.2404, 0.4423], ["Sr", "1a", 0.4985, 0.5211, -0.0005], ["Sr", "1a", 0.7234, 0.7201, 0.4436], ["Co", "1a", 0.1082, 0.6208, 0.2221], ["Co", "1a", 0.3961, 0.9349, 0.7247], ["Co", "1a", 0.6076, 0.1202, 0.2208], ["Co", "1a", 0.895, 0.3051, 0.7177], ["O", "1a", 0.2374, 0.7257, 0.5124], ["O", "1a", 0.2501, 0.2496, 0.7212], ["O", "1a", 0.3457, 0.3784, 0.2117], ["O", "1a", 0.369, 0.8794, 0.2308], ["O", "1a", 0.4618, 0.9567, 0.946], ["O", "1a", 0.7391, 0.2847, 0.4977], ["O", "1a", 0.7492, 0.9851, 0.7213], ["O", "1a", 0.8495, 0.3586, 0.2121], ["O", "1a", 0.8735, 0.8658, 0.2312], ["O", "1a", 0.9511, 0.5135, 0.9293]], "relaxed_in": "r²SCAN+U (U = 2.3 eV on Co)", "starting_structure": "a calculated one from the Materials Project"}, "ground_state": {"method": "r²SCAN+U", "program": "dft", "energy_above_hull_meV_per_atom": 17, "magnetic_order": "ferrimagnetic", "kind_of_order_is_decided_in_this_method": false}, "notes_on_the_results": {"notes": ["Every transition is moved up by 1.25 eV, which makes the least direct gap 2.06 eV, as in HSE06. The band gap in HSE06 is 1.68 eV, and without phonons nothing is absorbed between the two.", "The transition across r²SCAN+U's least direct gap, at the zone-boundary point k = (0.5, 0.5, −0.5), is forbidden or nearly so: its Kane energy 2|p|²/m is under 0.01 eV. No transition at that point up to 3.0 eV higher has a mean Kane energy of 1 eV.", "Some polarisation reaches 1 per μm at 2.09 eV, and at 2.25 eV all of them do, a spread of 0.15 eV. The first polarisation lies at 26° from b and the last perpendicular to the ab plane, 86° apart.", "Up to 9 eV, the mean ε₂, smoothed by 0.1 eV, has peaks of 5.1 at 2.4 eV, 3.7 at 2.9 eV and 4.8 at 4.2 eV.", "Light of 589 nm lies above the direct gap, so the index there is the real part of a complex one, which we haven't tested and which can change fast with the wavelength. The mean index doesn't rise from 656 nm to 486, where it is 2.62 and 2.23, so it has no Abbe number.", "Sunlight (AM1.5G) offers 23.2 mA/cm² above the band gap of 1.68 eV, of which a film 500 nm thick on a mirror, with no reflection at its front, absorbs 12.4 by direct transitions. With only the radiative loss of a perfect absorber with that gap, a film's efficiency would be 15.5%. With so indirect a gap a real film also absorbs with a phonon's help, as silicon does, and could be far more efficient. That is as uncertain as the absorption near the edge.", "The shift exceeds the gap that it corrects, so the strength of the absorption near the edge is uncertain. Where that absorption is strong, the index is uncertain too, even at long wavelengths. In a magnet one shift for all transitions is crude, and those within an ion's own shell, which colour many such crystals, are missing.", "The remaining notes are on the crystal's structure and ground state.", "Another structure of this formula, one from the Materials Project in space group Pnma, lies 15 meV per atom below the crystal."]}, "run_times": {"this_property": ["HSE06 single point with band energies (18 atoms, 40 k-points, bands at 4 k-points, spin-polarised): 2.8 min on 16 vCPUs (Intel Xeon).", "r²SCAN+U single point with independent-particle optics (18 atoms, 200 k-points, 100-point k-mesh for the optics, 178 bands, k·p interpolation between the k-points, spin-polarised): 2.9 min on 16 vCPUs (AMD EPYC).", "r²SCAN+U single point with independent-particle optics (18 atoms, 200 k-points, 1 k-point for the optics, 64 empty bands, spin-polarised): 8.6 min on 16 vCPUs (Intel Xeon).", "Together these used 3.8 vCPU-hours."]}}